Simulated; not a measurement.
{"formula": "Y5Sb4Te", "space_group": "I4/m", "property": "optical response and colour of a metal", "method": {"name": "r²SCAN+rVV10", "program": "dft", "known_error": "In our tests on 21 metals, its reflectance near 633 nm missed the measured one by 4 percentage points in the median, but by 19 to 28 in copper, TiN and AuAl₂, and in an earlier test by 38 in VN."}, "notes": ["The spectrum is that of independent particles, without local fields or spin–orbit coupling. The free electrons' damping isn't calculated, but taken as 0.1 eV. The transitions between bands are smeared by 0.1 eV, and their lifetimes, which would smooth peaks and dips, are left out.", "A reflectance is a flat surface's at normal incidence, and the colour is that of its mirror reflection in daylight. They and ε are means over polarisations. The film is free-standing and has that mean ε, and the sunlight is AM1.5G. The sphere is far smaller than the wavelength, and a value for a range is a mean over photon energy.", "The lowest plasmon is taken as the first energy at which ε₁ rises through zero with an ε₂ under 2, or under 5 if that zero is sharp. The strongest peak of energy loss can lie far higher."], "structure": {"cell": {"a": 9.766, "c": 6.171}, "sites": [["Y", "2a", 0, 0, 0], ["Y", "8h", 0.194, 0.3985, 0], ["Sb", "8h", 0.1018, 0.7017, 0], ["Te", "2b", 0, 0, 0.5]], "relaxed_in": "r²SCAN+rVV10", "starting_structure": "a guess, made by putting other elements into another crystal's structure, and relaxing or resizing it with learned potentials"}, "values": {"unscreened_plasma_energy_of_free_electrons_eV": 3.27, "polarisation_of_plasmon_and_onset": "none, as they are those of the mean ε", "lowest_plasmon_eV": 0.88, "interband_onset_eV": null, "width_of_clear_window_above_plasmon_eV": 0.12, "reflectance_percent": {"450 nm": 37, "550 nm": 38, "633 nm": 37, "650 nm": 37}, "permittivity_at_633_nm": {"ε1": 11, "ε2": 9.8}, "interband_ε2": {"0.5 eV": 1.0, "0.75 eV": 0.51, "1 eV": 0.97, "1.25 eV": 4.6, "1.5 eV": 6.8, "2 eV": 10, "3 eV": 10, "5 eV": 11}, "colour_CIELAB": {"L*": 68, "a*": -1, "b*": 1, "C*": 1}, "sunlight_absorbed_by_an_opaque_piece_percent": 62, "daylight_through_a_10_nm_film_percent": 36, "width_of_hyperbolic_range_eV": 0.0, "absorption_of_a_small_sphere_in_water_um2_per_um3": {"400 to 700 nm": 12, "700 to 1350 nm": 4.1}, "mean_interband_ε2_from_800_to_2500_nm": 2.7}, "ground_state": {"method": "r²SCAN+rVV10", "program": "dft", "energy_above_hull_meV_per_atom": 0, "magnetic_order": "none"}, "notes_on_the_results": {"notes": ["The free electrons' plasma energy is 3.27 eV (3.2 across c and 3.3 along c). With the transitions between bands, the lowest plasmon lies at 0.88 eV, where the mean ε₁ rises through zero and ε₂, with the free electrons' part, is 1.9. By axis, the lowest plasmons are: 0.88 eV across c and 0.87 eV along c.", "Up to 8 eV, the mean ε₂ of the transitions between bands has a local peak of 11 at 2.4 eV. It is already over 1 at 0.3 eV, the lowest energy that is looked at, so no onset is given. But it falls under 1 higher up. Counting only energies below 5 eV, it stays there longest from 0.51 eV, and that stretch ends at 1.00 eV. It stays under 1 from the plasmon up to 1.00 eV, which is a clear window of 0.12 eV.", "Between 0.5 and 5 eV, a small sphere of it in water absorbs with its most prominent peak at 0.81 eV, where its cross-section for each volume is 34 μm² per μm³ and ε is −3.3 + 2.5i for the polarisation that absorbs most. By 5 eV that cross-section has risen further, to 46. The sphere's plasmon needs ε₁ near −3.5 and a small ε₂."]}, "run_times": {"this_property": ["r²SCAN+rVV10 single point with independent-particle optics (10 atoms, 256 k-points, 128-point k-mesh for the optics, 173 bands, k·p interpolation between the k-points): 47 s on 16 vCPUs (AMD EPYC)."]}}